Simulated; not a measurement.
{"material": "amorphous Ta₀.₇Ti₀.₃O₂.₃₅ on monolayer MoS₂", "family": "amorphous insulators on monolayer channels", "design": {"channel": "MoS2", "host": "Ta", "guest": "Ti", "share": 0.3, "nitrogen": 0}, "what": "one periodic stack of amorphous Ta₀.₇Ti₀.₃O₂.₃₅ and monolayer MoS₂, with two interfaces", "formula": "Mo12Ta24Ti10H8O84S24", "method": "A stack is periodic, with one perfect trigonal prismatic sheet of 12 formula units between the two faces of a film of the insulator. The film was melted and quenched alone by the learned potential PET-MAD, with every mass set to 25 u, and four hydrogens on each face, which extra anions balance (two H₂O in an oxide). Restraints kept it within 21 Å, the anions apart, and each hydrogen on an anion near its face. That potential, with D3's dispersion, laid the sheet on the film and set the stack's height. Then r²SCAN+rVV10 relaxed its atoms for up to about eight steps at Γ, and r²SCAN at one other k-point lined up the sheet and the film's middle by the potentials at their atoms. The insulator's edges are medians over 6 cells of the glass alone, which PET-MAD quenched and r²SCAN relaxed. They are from PBE0 with 1/ε∞ of exact exchange, in one snapshot of PET-MAD's zero-point and 300 K vibrations. The sheet is cut from the 2H crystal, as r²SCAN+rVV10 relaxes that. Its edges are the free sheet's in HSE06, each moved as spin–orbit coupling moves r²SCAN's. The code is our DFT code, but for the crystal, the spin–orbit shifts and the glass's ε∞, which are VASP's.", "check_against_measurements": {"summary": "This method failed its check, against 20 barriers for holes by photoemission on MoS₂ and WS₂ of one or more layers. A change of insulator was 1.31 eV off (root mean square), where 0.5 was allowed and predicting no change gives 1.28. The values were 1.0 eV off, and the worst, one each of TiO₂ and ZnO, 2.5 eV. Three changes of channel on silica were 0.95 eV off, against 0.57. Six conduction edges by internal photoemission were from 0.4 eV too low to 1.4 eV too high. These figures are from before hydrogen was tethered to the anions in the melt. The channel's gap, which the barrier for electrons subtracts, is unchecked, as are the density, the permittivity and the bonds.", "properties": {}}, "caveats": ["The barriers rest on the dipoles of the film's faces, which the potential and the assumed amount of hydrogen set, and the standard errors leave that out. The potential feels no long-range field, and nothing keeps a film unpolarised. So a stack's barriers are for the film's middle, between faces whose own can differ by 2 eV. An insulator that is grown on a sheet may meet it quite differently, and its screening of the sheet's gap isn't included.", "A stack has a gap if r²SCAN gives it over 0.3 eV at its one k-point. The others are averaged in, and the mean is unsound if they are the majority.", "By our own rule, a cell is partly crystallised if its cations' strongest Bragg peak is over half a perfect crystal's. Glassy ones have 0.15 to 0.4 of it, and some lie between.", "The hybrid's gaps of these glasses can miss those of real films by about 2 eV either way. Silica's is 9.9 eV against a measured 8.9 (Afanas'ev and Stesmans, 2000).", "The quick quench leaves defects in some films, such as molecules of water, or silicon with under four anions."], "this_stack": {"electron_barrier_ev": 1.284, "hole_barrier_ev": 1.824, "r2scan_gap_at_one_k_point_ev": 2.115}, "mean_of_all_stacks": {"electron_barrier_ev": 0.908, "hole_barrier_ev": 2.202, "percent_with_a_gap": 100.0}, "partly_crystallised": false, "strongest_bragg_peak_of_the_cations": 0.201, "closest_pair_across_without_hydrogen": {"atoms": "S–O", "angstrom": 2.91}, "hydrogens_on_no_anion": 0, "quench_ps": 14.4, "structure_from_learned_potential": {"lattice_angstrom": [[11.0, 0.0, 0.0], [-5.5, 9.526, 0.0], [0.0, 0.0, 24.642]], "sites_fractional": [["Mo", 0.1942, 0.6711, 0.0576], ["S", 0.8612, 0.3383, 0.9952], ["S", 0.8616, 0.3372, 0.1215], ["Mo", 0.3615, 0.0057, 0.0574], ["S", 0.0269, 0.6712, 0.9951], ["S", 0.0299, 0.6727, 0.121], ["Mo", 0.1945, 0.171, 0.0578], ["S", 0.8626, 0.838, 0.9952], ["S", 0.8616, 0.838, 0.1214], ["Mo", 0.361, 0.5041, 0.0566], ["S", 0.0267, 0.1701, 0.9953], ["S", 0.028, 0.1716, 0.1211], ["Mo", 0.5298, 0.8383, 0.0569], ["S", 0.1936, 0.5049, 0.9943], ["S", 0.1957, 0.5057, 0.1205], ["Mo", 0.5283, 0.3383, 0.0583], ["S", 0.1938, 0.0044, 0.9948], ["S", 0.1953, 0.0052, 0.1209], ["Mo", 0.6958, 0.6709, 0.0579], ["S", 0.3621, 0.337, 0.9945], ["S", 0.3604, 0.3392, 0.1205], ["Mo", 0.8607, 0.0039, 0.0582], ["S", 0.5297, 0.6709, 0.9939], ["S", 0.5275, 0.6696, 0.1192], ["Mo", 0.6953, 0.1709, 0.0579], ["S", 0.3613, 0.8382, 0.9945], ["S", 0.3633, 0.8393, 0.1195], ["Mo", 0.8617, 0.5044, 0.0589], ["S", 0.5289, 0.1724, 0.9949], ["S", 0.5284, 0.1711, 0.1205], ["Mo", 0.0281, 0.8382, 0.0582], ["S", 0.696, 0.504, 0.9961], ["S", 0.6945, 0.505, 0.122], ["Mo", 0.0278, 0.338, 0.0579], ["S", 0.696, 0.0057, 0.9944], ["S", 0.6939, 0.004, 0.1209], ["O", 0.4951, 0.0733, 0.7429], ["O", 0.1756, 0.2933, 0.5969], ["O", 0.8162, 0.2158, 0.4936], ["O", 0.5142, 0.236, 0.4899], ["O", 0.9136, 0.6146, 0.2431], ["Ta", 0.7723, 0.8917, 0.544], ["Ti", 0.5284, 0.2602, 0.5649], ["O", 0.9418, 0.4943, 0.5064], ["O", 0.0984, 0.6643, 0.4221], ["O", 0.5195, 0.7904, 0.2171], ["O", 0.5515, 0.9277, 0.6626], ["O", 0.5786, 0.8533, 0.5447], ["O", 0.564, 0.0846, 0.3456], ["Ta", 0.8529, 0.426, 0.6947], ["O", 0.3529, 0.4262, 0.6836], ["O", 0.5297, 0.3136, 0.3574], ["O", 0.7406, 0.8228, 0.8738], ["Ta", 0.142, 0.0958, 0.3395], ["Ti", 0.3992, 0.8355, 0.2469], ["Ta", 0.1899, 0.6225, 0.7671], ["O", 0.0574, 0.5137, 0.7175], ["O", 0.2225, 0.2784, 0.3078], ["O", 0.0097, 0.9677, 0.2893], ["O", 0.3196, 0.6344, 0.4848], ["O", 0.1618, 0.0017, 0.7668], ["Ti", 0.6419, 0.6448, 0.8498], ["O", 0.2613, 0.8172, 0.7665], ["O", 0.6862, 0.0018, 0.7769], ["O", 0.3082, 0.0927, 0.3167], ["O", 0.6245, 0.5897, 0.693], ["O", 0.4543, 0.5621, 0.2859], ["Ta", 0.0658, 0.6095, 0.2801], ["O", 0.4038, 0.4693, 0.53], ["Ta", 0.2679, 0.4469, 0.8309], ["O", 0.352, 0.1769, 0.6977], ["O", 0.1011, 0.7782, 0.3097], ["Ta", 0.3009, 0.4512, 0.4646], ["O", 0.457, 0.0343, 0.2391], ["Ta", 0.349, 0.4448, 0.6058], ["O", 0.4432, 0.5514, 0.8609], ["O", 0.7175, 0.4432, 0.5529], ["Ta", 0.5396, 0.3537, 0.432], ["O", 0.7787, 0.7269, 0.5561], ["O", 0.8536, 0.7109, 0.3576], ["O", 0.9219, 0.2364, 0.5933], ["O", 0.8853, 0.9015, 0.7457], ["O", 0.216, 0.2889, 0.7846], ["O", 0.9557, 0.0832, 0.8198], ["O", 0.6583, 0.3664, 0.6831], ["Ta", 0.3045, 0.9944, 0.7238], ["O", 0.0305, 0.7294, 0.581], ["O", 0.1688, 0.3222, 0.8887], ["Ti", 0.454, 0.818, 0.6049], ["O", 0.9379, 0.5067, 0.3396], ["O", 0.8123, 0.4053, 0.7786], ["O", 0.1515, 0.4955, 0.2906], ["O", 0.306, 0.5118, 0.3902], ["O", 0.4776, 0.939, 0.8618], ["Ta", 0.8764, 0.6227, 0.5377], ["O", 0.8925, 0.6295, 0.7039], ["O", 0.9031, 0.4504, 0.6214], ["O", 0.4823, 0.3739, 0.6129], ["Ti", 0.4134, 0.8186, 0.4877], ["Ta", 0.0707, 0.1084, 0.7607], ["Ti", 0.7721, 0.918, 0.8063], ["O", 0.4314, 0.2963, 0.2464], ["O", 0.9284, 0.0557, 0.5129], ["O", 0.6425, 0.733, 0.7829], ["Ta", 0.7834, 0.6978, 0.7329], ["Ta", 0.9151, 0.7656, 0.2876], ["Ta", 0.9342, 0.4868, 0.4161], ["O", 0.7723, 0.6144, 0.8008], ["O", 0.528, 0.8676, 0.4304], ["O", 0.4396, 0.8061, 0.314], ["Ta", 0.186, 0.9365, 0.5862], ["O", 0.3182, 0.8991, 0.4553], ["Ta", 0.5066, 0.1858, 0.3017], ["Ti", 0.0024, 0.1369, 0.62], ["O", 0.3265, 0.5756, 0.7635], ["O", 0.6444, 0.1939, 0.5826], ["O", 0.2199, 0.7152, 0.2286], ["Ti", 0.6426, 0.0613, 0.7152], ["O", 0.7552, 0.8442, 0.4632], ["O", 0.3741, 0.6309, 0.6143], ["O", 0.0843, 0.013, 0.6123], ["O", 0.3508, 0.318, 0.4339], ["O", 0.746, 0.7305, 0.2553], ["O", 0.247, 0.8975, 0.6594], ["O", 0.122, 0.3237, 0.4842], ["O", 0.1316, 0.9324, 0.5115], ["Ta", 0.8314, 0.3191, 0.5574], ["O", 0.3408, 0.8497, 0.5622], ["O", 0.6563, 0.4946, 0.8812], ["Ta", 0.4916, 0.3757, 0.6974], ["O", 0.7935, 0.2258, 0.6976], ["Ta", 0.6225, 0.9515, 0.3637], ["O", 0.9043, 0.7046, 0.465], ["O", 0.7422, 0.4275, 0.4256], ["Ti", 0.2865, 0.4689, 0.3199], ["O", 0.7055, 0.9441, 0.297], ["O", 0.6018, 0.2177, 0.8556], ["Ta", 0.6663, 0.3887, 0.8215], ["Ta", 0.9424, 0.1757, 0.4502], ["Ta", 0.1317, 0.8442, 0.4462], ["O", 0.6359, 0.7547, 0.364], ["O", 0.9761, 0.3469, 0.411], ["O", 0.36, 0.1061, 0.5787], ["O", 0.1473, 0.5323, 0.8357], ["O", 0.7881, 0.0689, 0.4006], ["O", 0.8244, 0.9666, 0.6133], ["O", 0.027, 0.1579, 0.6942], ["O", 0.6733, 0.3077, 0.2632], ["Ta", 0.7321, 0.7115, 0.4153], ["O", 0.0524, 0.1408, 0.3955], ["O", 0.1263, 0.9557, 0.393], ["Ti", 0.5958, 0.7523, 0.2775], ["O", 0.5879, 0.5468, 0.445], ["O", 0.5213, 0.3743, 0.7763], ["H", 0.737, 0.4046, 0.2541], ["H", 0.4927, 0.3967, 0.2422], ["H", 0.4836, 0.0772, 0.2033], ["H", 0.3447, 0.2872, 0.2625], ["H", 0.4213, 0.9049, 0.8293], ["H", 0.0831, 0.2332, 0.8844], ["H", 0.4148, 0.8947, 0.892], ["H", 0.562, 0.1154, 0.8592]]}, "structure_after_r2scan": {"lattice_angstrom": [[11.0, 0.0, 0.0], [-5.5, 9.526, 0.0], [0.0, 0.0, 24.642]], "sites_fractional": [["Mo", 0.2314, 0.6649, 0.0563], ["S", 0.8992, 0.3314, 0.993], ["S", 0.8994, 0.3312, 0.12], ["Mo", 0.3984, 0.9991, 0.0556], ["S", 0.0646, 0.6642, 0.9927], ["S", 0.065, 0.6652, 0.1195], ["Mo", 0.2323, 0.1652, 0.0559], ["S", 0.8993, 0.8319, 0.9925], ["S", 0.8987, 0.8307, 0.1196], ["Mo", 0.3991, 0.4987, 0.0554], ["S", 0.0644, 0.1639, 0.9932], ["S", 0.066, 0.1649, 0.1197], ["Mo", 0.5663, 0.8317, 0.0557], ["S", 0.2318, 0.4994, 0.9931], ["S", 0.2333, 0.4991, 0.1196], ["Mo", 0.5655, 0.3322, 0.056], ["S", 0.2317, 0.9984, 0.9923], ["S", 0.2321, 0.9987, 0.1194], ["Mo", 0.7329, 0.6643, 0.0556], ["S", 0.3989, 0.3317, 0.992], ["S", 0.3987, 0.3329, 0.119], ["Mo", 0.8985, 0.9978, 0.0564], ["S", 0.5664, 0.6649, 0.992], ["S", 0.5665, 0.6641, 0.1185], ["Mo", 0.7326, 0.1645, 0.0564], ["S", 0.3983, 0.8314, 0.9926], ["S", 0.3988, 0.833, 0.1184], ["Mo", 0.8988, 0.4978, 0.0567], ["S", 0.5665, 0.1656, 0.9927], ["S", 0.5654, 0.1652, 0.1191], ["Mo", 0.0655, 0.8316, 0.056], ["S", 0.7337, 0.4974, 0.9932], ["S", 0.7316, 0.4982, 0.1199], ["Mo", 0.066, 0.3318, 0.0563], ["S", 0.733, 0.999, 0.9927], ["S", 0.7315, 0.9972, 0.1198], ["O", 0.4902, 0.0882, 0.7414], ["O", 0.1539, 0.2874, 0.5917], ["O", 0.7909, 0.1925, 0.5014], ["O", 0.507, 0.2384, 0.4871], ["O", 0.9181, 0.6249, 0.2467], ["Ta", 0.7758, 0.8856, 0.5399], ["Ti", 0.5176, 0.2707, 0.5628], ["O", 0.9212, 0.4749, 0.5107], ["O", 0.1019, 0.665, 0.4232], ["O", 0.5169, 0.7807, 0.2165], ["O", 0.5543, 0.9325, 0.6647], ["O", 0.5824, 0.8487, 0.5414], ["O", 0.5494, 0.0617, 0.3429], ["Ta", 0.8335, 0.443, 0.6942], ["O", 0.3232, 0.4202, 0.6778], ["O", 0.5538, 0.3033, 0.3598], ["O", 0.7261, 0.8365, 0.8752], ["Ta", 0.1565, 0.1163, 0.3515], ["Ti", 0.3951, 0.8252, 0.2466], ["Ta", 0.1765, 0.6365, 0.7652], ["O", 0.0385, 0.5366, 0.7153], ["O", 0.2245, 0.2816, 0.3065], ["O", 0.024, 0.982, 0.2991], ["O", 0.3084, 0.6179, 0.4877], ["O", 0.1471, 0.0057, 0.7702], ["Ti", 0.6225, 0.6601, 0.8505], ["O", 0.2604, 0.8327, 0.7709], ["O", 0.687, 0.0299, 0.7769], ["O", 0.3141, 0.0986, 0.3219], ["O", 0.5934, 0.5989, 0.696], ["O", 0.4466, 0.552, 0.2815], ["Ta", 0.059, 0.6108, 0.2839], ["O", 0.3796, 0.4243, 0.5235], ["Ta", 0.2483, 0.457, 0.8302], ["O", 0.334, 0.186, 0.7022], ["O", 0.1048, 0.7837, 0.3146], ["Ta", 0.2918, 0.4517, 0.4586], ["O", 0.4496, 0.0249, 0.2378], ["Ta", 0.3324, 0.4371, 0.5994], ["O", 0.4223, 0.5635, 0.8608], ["O", 0.6963, 0.4422, 0.5513], ["Ta", 0.5035, 0.3368, 0.427], ["O", 0.801, 0.7344, 0.5632], ["O", 0.8595, 0.7283, 0.3639], ["O", 0.91, 0.2468, 0.6012], ["O", 0.8686, 0.9149, 0.7472], ["O", 0.2037, 0.2973, 0.7854], ["O", 0.947, 0.0925, 0.8225], ["O", 0.6396, 0.3812, 0.6838], ["Ta", 0.2964, 0.0062, 0.7275], ["O", 0.053, 0.7364, 0.5862], ["O", 0.1405, 0.3353, 0.887], ["Ti", 0.4695, 0.8217, 0.6045], ["O", 0.9297, 0.5183, 0.3454], ["O", 0.7958, 0.4254, 0.7761], ["O", 0.1287, 0.4801, 0.2873], ["O", 0.2827, 0.5008, 0.3856], ["O", 0.478, 0.9531, 0.8607], ["Ta", 0.882, 0.6141, 0.5522], ["O", 0.8645, 0.6446, 0.7003], ["O", 0.8803, 0.4754, 0.6172], ["O", 0.4704, 0.3801, 0.6139], ["Ti", 0.4097, 0.8094, 0.4893], ["Ta", 0.0603, 0.1151, 0.7629], ["Ti", 0.7609, 0.936, 0.8085], ["O", 0.4308, 0.2925, 0.2512], ["O", 0.9112, 0.0402, 0.5013], ["O", 0.6239, 0.7526, 0.7846], ["Ta", 0.7585, 0.7116, 0.7329], ["Ta", 0.9281, 0.7844, 0.2944], ["Ta", 0.9173, 0.5136, 0.4223], ["O", 0.7524, 0.6289, 0.8], ["O", 0.5111, 0.8385, 0.4301], ["O", 0.4234, 0.7876, 0.3142], ["Ta", 0.1786, 0.9453, 0.5905], ["O", 0.3168, 0.8953, 0.4619], ["Ta", 0.5028, 0.1744, 0.2997], ["Ti", 0.9914, 0.1415, 0.6229], ["O", 0.3039, 0.5768, 0.7603], ["O", 0.6224, 0.195, 0.5858], ["O", 0.2142, 0.7115, 0.2311], ["Ti", 0.637, 0.0768, 0.7137], ["O", 0.7316, 0.7877, 0.4665], ["O", 0.3813, 0.6297, 0.6065], ["O", 0.0717, 0.0146, 0.6171], ["O", 0.3104, 0.2657, 0.4153], ["O", 0.7566, 0.7339, 0.2579], ["O", 0.2421, 0.9097, 0.6638], ["O", 0.1096, 0.3227, 0.4755], ["O", 0.1311, 0.9419, 0.5157], ["Ta", 0.8103, 0.3072, 0.5596], ["O", 0.3571, 0.8545, 0.5652], ["O", 0.6418, 0.5122, 0.8812], ["Ta", 0.4698, 0.3862, 0.6982], ["O", 0.7827, 0.2472, 0.6949], ["Ta", 0.6042, 0.9292, 0.3626], ["O", 0.9309, 0.6936, 0.4774], ["O", 0.7237, 0.4932, 0.4255], ["Ti", 0.2746, 0.4666, 0.3135], ["O", 0.6955, 0.9293, 0.2984], ["O", 0.5874, 0.233, 0.8546], ["Ta", 0.6508, 0.4054, 0.8217], ["Ta", 0.9207, 0.1806, 0.4464], ["Ta", 0.129, 0.8442, 0.4523], ["O", 0.6164, 0.7306, 0.3608], ["O", 0.9181, 0.3445, 0.4192], ["O", 0.3506, 0.1129, 0.5815], ["O", 0.129, 0.5452, 0.8327], ["O", 0.7625, 0.0523, 0.4032], ["O", 0.8181, 0.9745, 0.6078], ["O", 0.0142, 0.1651, 0.6963], ["O", 0.6721, 0.2968, 0.2612], ["Ta", 0.6968, 0.668, 0.4117], ["O", 0.0291, 0.149, 0.3911], ["O", 0.124, 0.9622, 0.4015], ["Ti", 0.5959, 0.7388, 0.2747], ["O", 0.5107, 0.5169, 0.4345], ["O", 0.504, 0.3869, 0.7774], ["H", 0.7271, 0.3951, 0.2521], ["H", 0.4894, 0.3919, 0.2439], ["H", 0.4919, 0.069, 0.2032], ["H", 0.3437, 0.2838, 0.268], ["H", 0.4116, 0.9132, 0.831], ["H", 0.0515, 0.2491, 0.8839], ["H", 0.426, 0.9086, 0.8933], ["H", 0.5539, 0.1316, 0.8575]]}, "definitions": "The barrier for holes is the channel's valence edge less the insulator's, and that for electrons is the insulator's conduction edge less the channel's. By our own rule, the glass's valence edge passes over one filled level for every 20 anions, which in oxides usually puts it 0.2 to 0.7 eV under the highest, and with nitrogen can put it further. Its conduction edge passes over up to as many empty levels that are spread over fewer than ten atoms.", "run_times": ["r²SCAN and HSE06 on the channel in our DFT code, 2 runs (3 to 12 atoms): 8 to 30 s each on 16 vCPUs (AMD EPYC, Intel Xeon).", "melt, quench and vibrations of the glass with PET-MAD, 6 runs (97 atoms): 1,392 to 2,177 s each on 4 vCPUs (AMD EPYC).", "r²SCAN relaxation of the glass in our DFT code, 6 runs (97 atoms): 193 to 1,051 s each on 16 vCPUs (AMD EPYC, Intel Xeon).", "levels of the glass in our DFT code, once with HSE06 and twice with dielectric-dependent PBE0, 6 runs (97 atoms): 262 to 552 s each on 16 vCPUs (AMD EPYC, Intel Xeon).", "melt and quench of the film with PET-MAD, 16 runs (126 atoms): 960 to 2,723 s each on 4 vCPUs (AMD EPYC, Intel Xeon).", "relaxation of the sheet on the film with PET-MAD and D3, 16 runs (162 atoms): 347 to 624 s each on 4 vCPUs (AMD EPYC).", "r²SCAN+rVV10 relaxation of the stack in our DFT code, 16 runs (162 atoms): 69 to 230 s each on 16 vCPUs (AMD EPYC, Intel Xeon)."]}